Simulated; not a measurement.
{"formula": "SnGeO4", "space_group": "Cmmm", "property": "refractive index and optical absorption", "method": {"name": "r²SCAN by independent particles, moved to HSE06's gap, without excitons, local fields, phonons or spin–orbit coupling", "program": "dft", "known_error": "In our tests on 54 crystals with direct gaps over 1.2 eV, it missed the refractive index measured below the gap by 3% on average, while Abbe numbers were about a quarter too high, and absorption near the edge was often only half the measured."}, "notes": ["The onsets share the error of HSE06's gap. In our tests on 31 oxides and halides of Zn, Cd, Ga, In, Ge, Sn or Sb, HSE06's gap was nearly always narrower than the measured one, by 0.55 eV on average.", "The remaining notes are on the crystal's structure and ground state.", "The gap of an oxide of Zn, Cd, In or tetravalent Sn in r²SCAN is often half the real one."], "structure": {"cell": {"a": 6.428, "b": 6.544, "c": 3.043}, "sites": [["Sn", "2a", 0, 0, 0], ["Ge", "2c", 0.5, 0, 0.5], ["O", "4h", 0.2084, 0, 0.5], ["O", "4i", 0, 0.3166, 0]], "relaxed_in": "r²SCAN", "starting_structure": "a calculated one from the Open Quantum Materials Database"}, "values": {"refractive_index_at_long_wavelengths": 1.94, "electronic_permittivity": 3.77, "refractive_index_at_589_nm": 1.98, "refractive_index_at_589_nm_by_polarisation": {"along a": 1.95, "along b": 1.95, "along c": 2.03}, "birefringence_at_long_wavelengths": 0.079, "birefringence_at_589_nm": 0.073, "abbe_number": 36, "onset_of_direct_absorption_at_1_per_μm_eV": 3.79, "onset_above_band_gap_eV": 0.82, "onset_of_direct_absorption_at_10_per_μm_eV": 5.12, "direct_absorption_at_589_nm_per_μm": 0, "efficiency_of_an_ideal_solar_cell_0.5_μm_thick_by_direct_absorption_percent": 0.3}, "ground_state": {"method": "r²SCAN", "program": "dft", "energy_above_hull_meV_per_atom": 51, "magnetic_order": "none"}, "notes_on_the_results": {"notes": ["Every transition is moved up by 1.14 eV, which makes the least direct gap 2.97 eV, as in HSE06. That is also its band gap.", "The transition across r²SCAN's least direct gap, at Γ, is forbidden or nearly so: its Kane energy 2|p|²/m is under 0.01 eV. The first transition at that point whose mean Kane energy is 1 eV or more lies 0.80 eV higher.", "Direct absorption that is under 1 per μm, but can still matter in a thick piece, begins at the least direct gap of 2.97 eV.", "Some polarisation reaches 1 per μm at 3.76 eV, and at 4.56 eV all of them do, a spread of 0.80 eV. By axis, it is first reached at 3.76 eV along a, 3.80 eV along b and 4.56 eV along c.", "Up to 10 eV, the mean ε₂, smoothed, has a peak of 3.9 at 9.2 eV.", "Sunlight (AM1.5G) offers 2.0 mA/cm² above the band gap of 2.97 eV, of which a film 500 nm thick on a mirror, with no reflection at its front, absorbs 0.1. With only the radiative loss of a perfect absorber with that gap, a film's efficiency would be 0.3%.", "The remaining notes are on the crystal's structure and ground state.", "The crystal's relaxation began in space group P2/m with 6 atoms in the primitive cell, and ended within 0.03 Å of the higher symmetry of space group Cmmm."]}, "run_times": {"this_property": ["HSE06 single point (6 atoms, 128 k-points): 8 s on 16 vCPUs (AMD EPYC).", "r²SCAN single point with independent-particle optics, 2 runs (6 atoms, 240 k-points): 8 s (1 k-point for the optics, 9 empty bands) and 4.7 min (16 empty bands) on 4 vCPUs.", "Together these used 21 vCPU-minutes."]}}